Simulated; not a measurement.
{"formula": "Ba2FeTaO6", "space_group": "Fm-3m", "property": "dielectric response", "method": {"name": "r²SCAN+U (U = 2.5 eV on Fe) finite displacements for the vibrations and the Born charges, by forces and Berry phases, and HSE06 perturbation theory for the electronic permittivity, at 0 K, in its magnetic order and averaged over that order's domains", "program": "dft", "known_error": "In our tests of this method on magnetic insulators in which HSE06 gave a value, most of them with a U, the electronic permittivity was typically 5% from the measured one (12 crystals, whose mean errors reached 10%), and the static one typically 7% (15, many measured at room temperature, whose mean errors reached 21%)."}, "notes": ["Perturbation theory here doesn't take r²SCAN with spin, so the electronic permittivity is HSE06's, on the same structure.", "The indices and the reflectance, at normal incidence, hold well below the gap and above the vibrations, and the polarisability is by Clausius and Mossotti's relation.", "Tensors have x along a and y in the plane of a and b, and a Born tensor is that of the atom at its site's listed position, with a row for each direction of the field.", "The listed frequencies are harmonic, at Γ and transverse, with each degenerate set given once. Stability away from Γ wasn't calculated.", "The values leave out spin–orbit coupling.", "The remaining notes are on the crystal's structure and ground state.", "In our tests on oxides, the gap in r²SCAN with a U missed measured ones by 0.5 eV on average, and was about as often too wide as too narrow.", "r²SCAN+U can choose the wrong magnetic order, or give one to a crystal that really has none."], "structure": {"cell": {"a": 8.119}, "sites": [["Ba", "8c", 0.25, 0.25, 0.25], ["Fe", "4a", 0, 0, 0], ["Ta", "4b", 0.5, 0.5, 0.5], ["O", "24e", 0.2538, 0, 0]], "relaxed_in": "r²SCAN+U (U = 2.5 eV on Fe)", "starting_structure": "a calculated one from the Materials Project"}, "values": {"static_permittivity": 47.6, "electronic_permittivity": 4.83, "ionic_permittivity": 42.7, "refractive_index": 2.2, "principal_refractive_indices": [2.199, 2.199, 2.199], "birefringence": 0.0, "reflectance_below_the_gap": 0.14, "electronic_polarisability_Å3_per_formula_unit": 17.9, "static_permittivity_tensor": [[47.6, 0, 0], [0, 47.6, 0], [0, 0, 47.6]], "electronic_permittivity_tensor": [[4.83, 0, 0], [0, 4.83, 0], [0, 0, 4.83]], "born_charges_e": [{"site": "Ba", "mean": 2.76}, {"site": "Fe", "mean": 4.79}, {"site": "Ta", "mean": 7.34}, {"site": "O", "mean": -2.94, "tensor": [[-4.79, 0, 0], [0, -2.02, 0], [0, 0, -2.02]]}], "infrared_active_frequencies_cm-1": [141, 184, 281, 517], "permittivity_that_each_adds": [2.35, 38.4, 0.84, 1.18], "other_optical_frequencies_cm-1": [126, 153, 272, 415, 491, 792], "highest_polar_longitudinal_frequency_cm-1": 685}, "ground_state": {"method": "r²SCAN+U", "program": "dft", "energy_above_hull_meV_per_atom": 0, "magnetic_order": "antiferromagnetic"}, "notes_on_the_results": {"notes": ["Of the 42.7 that the ions add to the mean permittivity, 38.4 comes from the vibration at 184 cm⁻¹ (kinetic energy 60% O and 35% Fe). The lowest vibration that adds 0.1 or more is at 141 cm⁻¹ (55% Ba, 28% Ta and 10% O), and adds 2.35. The polar vibrations' mean frequency, weighted by what each adds and taken over inverse squares, is 184 cm⁻¹.", "The lowest optical vibration's kinetic energy is 100% Ba, and the highest one's 100% O.", "The structure's symmetry forbids piezoelectricity.", "For comparison, the crystal was relaxed again and calculated wholly in PBEsol, with a U of 3.5 eV on Fe. Its volume there is 1.5% smaller. Its gap on the k-mesh is then 1.94 eV. That gives a mean electronic permittivity of 5.92 and a static one of 51.1, with the lowest vibration at 120 cm⁻¹. That relaxation, and any run in PBEsol with phonons or Berry phases, count in this record's times, but not in its values."]}, "run_times": {"this_property": ["r²SCAN+U finite-difference Γ-point phonons with their ground state (20 atoms, 64 k-points, spin-polarised): 2.3 min on 16 vCPUs (AMD EPYC).", "r²SCAN+U single point with Berry-phase polarisation, 9 runs (20 atoms, 5×5×5 k-mesh, spin-polarised): 9 to 35 s each on 16 vCPUs (AMD EPYC), summing to 3.8 min.", "HSE06 single point (20 atoms, 25 k-points, spin-polarised): 24 s on 16 vCPUs (AMD EPYC).", "HSE06 DFPT permittivity and Born charges with their ground state (20 atoms, 25 k-points, further k-points of its own for the field's response, spin-polarised): 3.4 min on 32 vCPUs (AMD EPYC).", "PBEsol+U single point, 2 runs (20 atoms, spin-polarised): 12 s (32 k-points) and 34 s (196 k-points) on 4 vCPUs.", "PBEsol+U relaxation (20 atoms, 32 k-points, spin-polarised, 5 steps): 19 s on 4 vCPUs (AMD EPYC).", "PBEsol+U single point with band energies, 2 runs (20 atoms, 196 k-points, spin-polarised): 10 s (bands at 8 k-points) and 16 s (bands at 46 k-points) on 16 vCPUs (AMD EPYC).", "PBEsol+U DFPT Γ-point phonons, permittivity and Born charges with their ground state (20 atoms, 64 k-points, further k-points of its own for the field's response, spin-polarised): 1.8 min on 16 vCPUs (AMD EPYC).", "Together these used 4.2 vCPU-hours."]}}